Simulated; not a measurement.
{"material": "amorphous SiO₂/largely crystalline HfO₂ with an oxide layer of 75% In and 25% Ge", "family": "dipole layers between amorphous silica and largely crystalline hafnia", "design": {"dopant": "Ge", "codopant": "In", "share": 75}, "added_cations_1e14_per_cm2": {"Ge": 1.81, "In": 5.44}, "method": "Learned potentials made this structure. NEP89 quenched the two films, and PET-MAD relaxed them, and then, with every mass set to 25 u, melted the middle of the stack at 5000 K, held it at 3200 K for 4.5 ps, cooled it to 1400 K in 9 ps and then to 100 K, and relaxed it. r²SCAN at 500 eV (PAW, Γ point, dipole correction) then relaxed it for up to 12 steps, towards 0.12 eV/Å. Atoms tagged 0 stayed where the potentials put them, and those tagged 2 moved as one body. The undoped stacks' and crystalline oxides' values were calculated beforehand in the DFT code, with the same PAW files. A threshold shift is the vacuum step of a blank, which is the same stack with a layer of HfO₂, less this stack's.", "check_against_measurements": "This method missed its check: for six elements, differences between mean shifts were 0.32 V off, where 0.25 was allowed and predicting no change gives 0.44. That supports a large change's direction, and not its size. The other quantities are unchecked. No measured shift was compared for Ge. No measured shift was compared for In.", "limits": "There is no silicon channel, gate metal or fixed charge, and the layer was put at the interface by hand. The potentials have no explicit long-range electrostatics. PET-MAD's energies favour large dipoles more than r²SCAN's do, so it probably exaggerates differences between layers. The slab's free faces can set its gap. The melt's height is fixed by an assumed volume for each oxide, which the added thickness mostly repeats.", "note": "This is one small glass. Its step scatters from glass to glass by 0.6 to 1.2 V, depending on the layer, so only the mean of many is a prediction. A state's shares are as the DFT code divides it among the atoms, and another division would give other shares.", "zero_of_the_shifts": "The blank only adds HfO₂ to HfO₂, which should shift nothing, yet its vacuum step lies 0.26 ± 0.05 V from that of the stack with no layer, for an unknown cause. So the zero of these shifts is unsure by about that much, and those from the blank were mostly more negative than the measured ones. This layer's mean shift is negative from the blank and positive from the stack with no layer, so the calculation doesn't show which way it moves a threshold.", "threshold_shift_of_all_cells_V": {"mean": -0.143, "standard_error": 0.076, "cells": 127, "mean_from_the_stack_with_no_layer": 0.118}, "r2SCAN": {"vacuum_step_hafnia_less_silica_eV": -0.758, "slab_gap_eV": 2.44, "highest_filled_state_shares": {"Si": 0.0, "O": 0.96, "Hf": 0.04, "In": 0.0, "Ge": 0.0}, "lowest_empty_state_shares": {"Si": 0.04, "O": 0.55, "Hf": 0.03, "In": 0.35, "Ge": 0.02}, "threshold_shift_V": -0.868, "largest_force_left_eV_per_angstrom": 0.07, "dopants": {"Ge": {"effective_coordination_number": 3.97, "oxygen_bond_angstrom": 1.755, "share_of_its_oxygens_on_Si": 0.0, "share_of_its_oxygens_on_Hf": 0.62}, "In": {"effective_coordination_number": 4.41, "oxygen_bond_angstrom": 2.116, "share_of_its_oxygens_on_Si": 0.57, "share_of_its_oxygens_on_Hf": 0.33}}, "Si_O_Si_bridges": 41, "oxygens_on_one_Si": 14, "O_O_bonds": 0}, "structure_from_the_learned_potentials": {"cell_angstrom": [10.5, 10.5, 29.0], "elements": "Si Si O O Si O O Si O Si Si Si O O O O Si Si O O O O Si O O O O O Si O Si O O O O O Si O Si O Si O O O O O O O O O Si O Si Si Si Si O Si O O O O O Si Si O O O O O O Si O O O O O O Hf O O O O O Hf O O Hf O Hf O O Hf O O O Hf Hf O Hf Hf O O Hf O O O O Hf Hf O Hf Hf Hf O O O O Hf O O O O O O O Hf O Hf Hf O O Hf O O O O Hf Hf Hf O Hf O O In O O In O O O O In O O O In Ge In O O In O O Ge", "tags": "100111101110010111010010101001011010100111000111111010001110000100111010112212212112222221111121121222211212222121211112221111112122212121211122111111111111111111111", "positions_angstrom": [[8.378, 2.586, 14.358], [10.06, 7.42, 6.268], [2.42, 7.739, 7.406], [3.7, 8.218, 9.797], [10.26, 9.808, 13.211], [0.742, 3.385, 9.496], [6.944, 6.204, 9.968], [6.4, 3.985, 6.814], [5.759, 0.762, 13.4], [1.225, 2.653, 10.877], [8.938, 1.631, 11.711], [7.18, 6.887, 5.962], [9.618, 8.591, 7.32], [3.875, 9.977, 11.898], [2.889, 2.609, 8.33], [0.735, 9.368, 9.777], [8.32, 6.407, 10.898], [7.435, 4.662, 9.589], [6.654, 5.325, 5.872], [0.509, 8.689, 12.292], [2.307, 5.9, 5.611], [6.117, 7.909, 5.231], [5.024, 3.632, 11.137], [0.992, 3.598, 6.805], [4.129, 4.321, 9.969], [8.722, 7.001, 5.402], [7.465, 8.343, 15.778], [6.251, 1.048, 8.378], [8.091, 9.01, 7.685], [4.865, 4.596, 12.475], [3.432, 8.661, 8.257], [1.89, 1.165, 10.505], [9.227, 7.705, 10.559], [0.709, 1.144, 8.252], [6.517, 3.651, 10.491], [4.889, 4.062, 7.384], [9.08, 8.094, 15.609], [2.571, 5.163, 8.085], [4.986, 8.916, 5.856], [3.089, 7.589, 12.357], [1.561, 0.164, 9.23], [9.509, 9.137, 14.431], [0.806, 8.001, 5.364], [0.138, 6.085, 7.029], [6.625, 2.439, 6.233], [4.588, 2.12, 11.487], [8.23, 1.443, 10.265], [10.016, 3.073, 14.529], [7.995, 6.327, 12.475], [8.897, 4.937, 10.307], [4.141, 8.366, 11.344], [2.778, 10.134, 8.249], [0.287, 8.126, 10.732], [1.266, 2.675, 8.139], [3.678, 4.028, 8.451], [6.469, 0.862, 6.754], [1.119, 6.78, 10.545], [5.115, 0.655, 11.971], [8.068, 2.498, 12.753], [7.447, 4.266, 8.014], [7.717, 10.283, 6.697], [4.834, 8.659, 7.462], [3.55, 8.438, 5.17], [7.102, 0.44, 9.638], [1.484, 5.181, 6.859], [7.299, 7.582, 7.447], [6.066, 0.076, 10.802], [7.842, 9.581, 9.166], [9.217, 0.141, 12.334], [5.354, 0.035, 5.829], [5.61, 7.914, 11.702], [2.321, 7.546, 5.792], [1.754, 5.289, 14.058], [5.538, 2.738, 18.066], [3.652, 4.248, 23.779], [6.098, 7.743, 23.827], [7.682, 0.671, 20.154], [6.418, 5.991, 22.015], [7.534, 0.743, 22.295], [1.529, 3.637, 16.253], [3.697, 5.988, 21.819], [0.897, 5.934, 17.194], [7.856, 7.806, 19.891], [8.951, 9.49, 21.818], [7.535, 4.242, 22.301], [8.905, 7.743, 23.776], [3.651, 0.744, 23.77], [2.286, 7.74, 22.297], [6.093, 0.738, 23.82], [0.122, 5.022, 15.462], [6.85, 5.82, 17.58], [2.684, 7.655, 20.201], [8.793, 9.582, 19.712], [0.418, 2.902, 18.825], [8.899, 0.745, 23.771], [9.886, 8.436, 16.978], [6.811, 4.011, 16.874], [10.199, 5.99, 23.404], [7.954, 2.442, 17.934], [2.286, 4.242, 22.301], [4.951, 9.488, 23.398], [6.416, 2.493, 22.013], [1.171, 9.491, 22.017], [6.598, 0.939, 18.408], [2.389, 0.821, 16.43], [6.097, 4.238, 23.83], [3.409, 5.656, 18.034], [8.945, 2.496, 21.819], [4.948, 5.989, 23.406], [2.283, 0.743, 22.299], [3.696, 2.499, 21.82], [1.46, 0.839, 18.375], [7.538, 7.74, 22.3], [4.235, 2.754, 19.817], [1.167, 5.99, 22.01], [3.019, 2.564, 18.159], [4.821, 6.286, 14.635], [2.404, 9.435, 18.194], [1.879, 4.396, 18.164], [8.903, 4.248, 23.776], [3.699, 9.488, 21.814], [1.166, 2.491, 22.009], [4.963, 0.636, 19.515], [5.199, 7.845, 19.553], [2.627, 4.25, 20.117], [2.547, 7.986, 15.435], [1.218, 1.874, 15.141], [10.459, 10.324, 19.081], [10.198, 9.49, 23.406], [4.147, 6.066, 19.807], [0.848, 7.738, 23.826], [0.842, 0.743, 23.828], [4.948, 2.491, 23.405], [5.261, 4.406, 20.082], [0.846, 4.239, 23.827], [9.276, 4.267, 16.874], [3.655, 7.742, 23.769], [3.701, 9.377, 19.738], [10.197, 2.491, 23.403], [6.702, 7.722, 18.117], [7.479, 9.662, 18.073], [4.129, 2.014, 16.457], [6.422, 9.489, 22.007], [8.945, 5.993, 21.818], [1.914, 5.702, 12.006], [5.586, 0.654, 16.545], [10.477, 1.419, 16.772], [6.636, 10.22, 14.954], [8.169, 1.156, 15.06], [7.467, 3.756, 15.003], [2.497, 0.701, 20.139], [2.115, 3.659, 11.762], [2.738, 9.276, 13.69], [9.524, 6.611, 15.106], [10.378, 2.319, 11.686], [4.963, 8.038, 17.094], [1.372, 7.946, 17.219], [9.653, 2.734, 17.622], [3.692, 4.402, 14.333], [3.13, 2.372, 14.586], [4.946, 3.79, 15.9], [6.038, 6.347, 12.912], [4.73, 9.095, 14.491], [1.078, 0.144, 13.828], [4.343, 7.742, 15.541]]}, "structure_after_r2SCAN": {"cell_angstrom": [10.5, 10.5, 29.0], "elements": "Si Si O O Si O O Si O Si Si Si O O O O Si Si O O O O Si O O O O O Si O Si O O O O O Si O Si O Si O O O O O O O O O Si O Si Si Si Si O Si O O O O O Si Si O O O O O O Si O O O O O O Hf O O O O O Hf O O Hf O Hf O O Hf O O O Hf Hf O Hf Hf O O Hf O O O O Hf Hf O Hf Hf Hf O O O O Hf O O O O O O O Hf O Hf Hf O O Hf O O O O Hf Hf Hf O Hf O O In O O In O O O O In O O O In Ge In O O In O O Ge", "tags": "100111101110010111010010101001011010100111000111111010001110000100111010112212212112222221111121121222211212222121211112221111112122212121211122111111111111111111111", "positions_angstrom": [[8.278, 2.395, 14.307], [10.06, 7.42, 6.268], [2.42, 7.739, 7.406], [3.693, 8.184, 9.778], [10.161, 9.634, 13.116], [0.729, 3.367, 9.498], [6.89, 6.144, 9.949], [6.4, 3.985, 6.814], [5.64, 0.664, 13.412], [1.202, 2.615, 10.873], [8.93, 1.553, 11.656], [7.18, 6.887, 5.962], [9.618, 8.591, 7.32], [3.826, 9.903, 11.872], [2.889, 2.609, 8.33], [0.719, 9.319, 9.729], [8.259, 6.375, 10.878], [7.402, 4.607, 9.598], [6.654, 5.325, 5.872], [0.455, 8.544, 12.207], [2.307, 5.9, 5.611], [6.117, 7.909, 5.231], [5.002, 3.561, 11.122], [0.992, 3.598, 6.805], [4.119, 4.295, 9.971], [8.722, 7.001, 5.402], [7.335, 8.089, 15.645], [6.251, 1.048, 8.378], [8.091, 9.01, 7.685], [4.865, 4.495, 12.472], [3.432, 8.661, 8.257], [1.856, 1.124, 10.503], [9.194, 7.634, 10.465], [0.709, 1.144, 8.252], [6.488, 3.564, 10.456], [4.889, 4.062, 7.384], [8.954, 7.881, 15.452], [2.571, 5.163, 8.085], [4.986, 8.916, 5.856], [3.024, 7.509, 12.31], [1.54, 0.136, 9.218], [9.298, 8.905, 14.225], [0.806, 8.001, 5.364], [0.138, 6.085, 7.029], [6.625, 2.439, 6.233], [4.541, 2.051, 11.454], [8.244, 1.418, 10.197], [9.906, 2.877, 14.476], [7.925, 6.348, 12.451], [8.845, 4.889, 10.341], [4.101, 8.297, 11.335], [2.778, 10.134, 8.249], [0.26, 8.038, 10.634], [1.266, 2.675, 8.139], [3.678, 4.028, 8.451], [6.469, 0.862, 6.754], [1.099, 6.693, 10.453], [5.055, 0.586, 11.954], [7.996, 2.344, 12.695], [7.447, 4.266, 8.014], [7.717, 10.283, 6.697], [4.834, 8.659, 7.462], [3.55, 8.438, 5.17], [7.086, 0.419, 9.635], [1.484, 5.181, 6.859], [7.299, 7.582, 7.447], [6.066, 0.049, 10.81], [7.818, 9.557, 9.164], [9.213, 0.042, 12.209], [5.354, 0.035, 5.829], [5.559, 7.833, 11.718], [2.321, 7.546, 5.792], [1.654, 5.144, 14.024], [5.414, 2.468, 17.978], [3.536, 3.966, 23.685], [5.981, 7.461, 23.733], [7.581, 0.404, 20.062], [6.301, 5.709, 21.921], [7.418, 0.461, 22.201], [1.414, 3.431, 16.178], [3.58, 5.706, 21.725], [0.772, 5.721, 17.137], [7.774, 7.536, 19.774], [8.835, 9.208, 21.724], [7.419, 3.96, 22.207], [8.789, 7.461, 23.682], [3.535, 0.462, 23.676], [2.17, 7.458, 22.203], [5.976, 0.456, 23.726], [0.003, 4.822, 15.407], [6.701, 5.574, 17.514], [2.573, 7.381, 20.088], [8.693, 9.322, 19.627], [0.304, 2.684, 18.784], [8.783, 0.463, 23.677], [9.793, 8.273, 16.78], [6.687, 3.772, 16.812], [10.083, 5.709, 23.31], [7.84, 2.213, 17.878], [2.17, 3.96, 22.207], [4.834, 9.207, 23.304], [6.3, 2.211, 21.919], [1.055, 9.21, 21.923], [6.5, 0.684, 18.329], [2.288, 0.581, 16.323], [5.98, 3.956, 23.736], [3.318, 5.374, 17.941], [8.828, 2.214, 21.725], [4.832, 5.707, 23.312], [2.166, 0.461, 22.205], [3.579, 2.217, 21.726], [1.362, 0.577, 18.289], [7.421, 7.458, 22.206], [4.105, 2.462, 19.73], [1.051, 5.708, 21.916], [2.897, 2.313, 18.055], [4.725, 6.106, 14.629], [2.31, 9.196, 18.097], [1.762, 4.156, 18.092], [8.787, 3.966, 23.682], [3.583, 9.206, 21.72], [1.05, 2.209, 21.915], [4.859, 0.359, 19.419], [5.106, 7.55, 19.5], [2.524, 3.987, 20.028], [2.451, 7.797, 15.379], [1.098, 1.68, 15.095], [10.368, 10.035, 18.988], [10.082, 9.208, 23.312], [4.05, 5.77, 19.727], [0.731, 7.457, 23.732], [0.726, 0.461, 23.734], [4.832, 2.209, 23.311], [5.152, 4.105, 19.99], [0.73, 3.957, 23.733], [9.168, 4.046, 16.819], [3.539, 7.46, 23.675], [3.609, 9.086, 19.646], [10.081, 2.21, 23.309], [6.597, 7.477, 18.052], [7.381, 9.406, 17.98], [4.031, 1.764, 16.363], [6.306, 9.208, 21.913], [8.829, 5.711, 21.724], [1.819, 5.665, 12.001], [5.497, 0.411, 16.46], [10.375, 1.216, 16.724], [6.557, 10.01, 14.873], [8.087, 0.952, 14.983], [7.361, 3.558, 14.944], [2.394, 0.444, 20.042], [2.105, 3.621, 11.74], [2.662, 9.151, 13.686], [9.403, 6.388, 14.993], [10.349, 2.287, 11.677], [4.839, 7.873, 17.073], [1.238, 7.731, 17.139], [9.539, 2.52, 17.588], [3.593, 4.208, 14.259], [3.002, 2.179, 14.505], [4.837, 3.545, 15.815], [5.979, 6.28, 12.953], [4.644, 8.904, 14.447], [0.95, -0.065, 13.811], [4.234, 7.565, 15.515]]}, "run_times": ["melt and quench of 2 cells with the learned potential PET-MAD, 64 runs (165 atoms): 2,403 to 6,592 s each on 4 vCPUs (AMD EPYC, Intel Xeon).", "r²SCAN relaxation, 128 runs (165 atoms): 144 to 1,420 s each on 16 vCPUs (AMD EPYC, Intel Xeon).", "HSE06 single point, 4 runs (165 atoms): 436 to 690 s each on 16 vCPUs (AMD EPYC, Intel Xeon)."]}